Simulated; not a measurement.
{"series": "Ions by the loss of Cl from SnCl2X2, in the gas", "what_changes": "the ligand X", "about": "These values are gathered from the members' own records, and the series may have further members that aren't given here. A pair of members is compared in the methods that have both. The methods disagree on it if two put it in opposite orders, each by more than any stated margin, and it's otherwise too close to tell if one is within that margin. Signs are counted likewise. A percentage is null where the mean size is within the margin. Agreement between methods doesn't show that they're right.", "quantities": [{"quantity": "the threshold at 0 K of dissociative attachment, with the electron on what is lost, in eV", "methods_and_checks": ["A threshold is the least energy that an electron has to bring for the parts at rest, with no barrier or resonance calculated, and a negative one means that the step gives out energy. Single points in PySCF, in a triple-zeta basis with diffuse functions (quadruple zeta for CCSD(T)), on ωB97X-D3(BJ) structures, with a shared spin–orbit shift and, unless the value is vertical, zero-point energy. A member may never have been made. Each ion has the lowest form that any start reached. Other isomers weren't searched for, and may lie lower. Thresholds of attachment aren't checked against measurements."], "members": [{"member": "e⁻ + SnH2Cl2 → SnH2Cl + Cl⁻ (X = H)", "ωB97M-V": 0.31, "PBE0-D3(BJ)": 0.33, "r²SCAN-D4": 0.27, "B2GP-PLYP-D3(BJ)": 0.35, "CCSD(T)": 0.38}, {"member": "e⁻ + SnMe2Cl2 → SnMe2Cl + Cl⁻ (X = Me)", "ωB97M-V": 0.47, "PBE0-D3(BJ)": 0.48, "r²SCAN-D4": 0.42, "B2GP-PLYP-D3(BJ)": 0.5, "CCSD(T)": 0.54}, {"member": "e⁻ + SnEt2Cl2 → SnEt2Cl + Cl⁻ (X = Et)", "ωB97M-V": 0.5, "PBE0-D3(BJ)": 0.5, "r²SCAN-D4": 0.43, "B2GP-PLYP-D3(BJ)": 0.53, "CCSD(T)": 0.56}, {"member": "e⁻ + SnF2Cl2 → SnF2Cl + Cl⁻ (X = F)", "ωB97M-V": -0.02, "PBE0-D3(BJ)": -0.02, "r²SCAN-D4": -0.08, "B2GP-PLYP-D3(BJ)": 0.0, "CCSD(T)": 0.1}, {"member": "e⁻ + SnCl2Br2 → SnClBr2 + Cl⁻ (X = Br)", "ωB97M-V": -0.08, "PBE0-D3(BJ)": -0.1, "r²SCAN-D4": -0.16, "B2GP-PLYP-D3(BJ)": -0.08, "CCSD(T)": 0.01}, {"member": "e⁻ + SnCl2I2 → SnClI2 + Cl⁻ (X = I)", "ωB97M-V": -0.13, "PBE0-D3(BJ)": -0.16, "r²SCAN-D4": -0.23, "B2GP-PLYP-D3(BJ)": -0.14, "CCSD(T)": -0.07}, {"member": "e⁻ + SnCl2(NH2)2 → SnCl(NH2)2 + Cl⁻ (X = NH2, amido)", "ωB97M-V": 0.21, "PBE0-D3(BJ)": 0.18, "r²SCAN-D4": 0.07, "B2GP-PLYP-D3(BJ)": 0.22, "CCSD(T)": 0.3}, {"member": "e⁻ + SnCl2(NMe2)2 → SnCl(NMe2)2 + Cl⁻ (X = NMe2, dimethylamido)", "ωB97M-V": 0.13, "PBE0-D3(BJ)": 0.03, "r²SCAN-D4": -0.15, "B2GP-PLYP-D3(BJ)": 0.1}, {"member": "e⁻ + SnCl2(OH)2 → SnCl(OH)2 + Cl⁻ (X = OH, hydroxo)", "ωB97M-V": 0.08, "PBE0-D3(BJ)": 0.07, "r²SCAN-D4": -0.01, "B2GP-PLYP-D3(BJ)": 0.09, "CCSD(T)": 0.19}], "agreement": {"margin": 0.05, "all methods": {"on_each_member's_sign": {"agree": 5, "disagree": 2, "too_close_to_tell": 2}, "on_each_pair's_order": {"agree": 31, "disagree": 1, "too_close_to_tell": 4}}, "PBE0-D3(BJ) against ωB97M-V": {"on_each_member's_sign": {"agree": 7, "disagree": 0, "too_close_to_tell": 2}, "on_each_pair's_order": {"agree": 32, "disagree": 0, "too_close_to_tell": 4}, "mean_difference": -0.0178, "mean_absolute_difference_as_percent_of_the_mean_size": 11.4, "mean_absolute_difference_in_changes_between_members_as_percent_of_their_mean_size": 13.7}, "r²SCAN-D4 against ωB97M-V": {"on_each_member's_sign": {"agree": 6, "disagree": 1, "too_close_to_tell": 2}, "on_each_pair's_order": {"agree": 31, "disagree": 1, "too_close_to_tell": 4}, "mean_difference": -0.101, "mean_absolute_difference_as_percent_of_the_mean_size": 47.2, "mean_absolute_difference_in_changes_between_members_as_percent_of_their_mean_size": 26.8}, "B2GP-PLYP-D3(BJ) against ωB97M-V": {"on_each_member's_sign": {"agree": 8, "disagree": 0, "too_close_to_tell": 1}, "on_each_pair's_order": {"agree": 33, "disagree": 0, "too_close_to_tell": 3}, "mean_difference": 0.0111, "mean_absolute_difference_as_percent_of_the_mean_size": 9.3, "mean_absolute_difference_in_changes_between_members_as_percent_of_their_mean_size": 9.5}, "CCSD(T) against ωB97M-V": {"on_each_member's_sign": {"agree": 6, "disagree": 0, "too_close_to_tell": 2}, "on_each_pair's_order": {"agree": 26, "disagree": 0, "too_close_to_tell": 2}, "mean_difference": 0.0838, "mean_absolute_difference_as_percent_of_the_mean_size": 37.2, "mean_absolute_difference_in_changes_between_members_as_percent_of_their_mean_size": 9.1}}}, {"quantity": "the threshold at 0 K of dissociative ionisation, in eV", "methods_and_checks": ["A threshold is the least energy that an electron has to bring for the parts at rest, with no barrier or resonance calculated, and a negative one means that the step gives out energy. Single points in PySCF, in a triple-zeta basis with diffuse functions (quadruple zeta for CCSD(T)), on ωB97X-D3(BJ) structures, with a shared spin–orbit shift and, unless the value is vertical, zero-point energy. A member may never have been made. Each ion has the lowest form that any start reached. Other isomers weren't searched for, and may lie lower. The check that follows covers only the members that are marked as within it. On 16 measured thresholds of dissociative ionisation (of halomethanes, three hydrides and three carbonyls), ωB97M-V is off by a mean of 0.25 eV (2.1%), which passes the limit of 3% that was set beforehand, as do its trends."], "members": [{"member": "e⁻ + SnH2Cl2 → SnH2Cl⁺ + Cl + 2 e⁻ (X = H)", "ωB97M-V": 11.72, "PBE0-D3(BJ)": 11.7, "r²SCAN-D4": 11.79, "B2GP-PLYP-D3(BJ)": 11.67, "CCSD(T)": 11.74}, {"member": "e⁻ + SnEt2Cl2 → SnEt2Cl⁺ + Cl + 2 e⁻ (X = Et)", "ωB97M-V": 10.84, "PBE0-D3(BJ)": 10.74, "r²SCAN-D4": 10.8, "B2GP-PLYP-D3(BJ)": 10.76, "CCSD(T)": 10.86}, {"member": "e⁻ + SnF2Cl2 → SnF2Cl⁺ + Cl + 2 e⁻ (X = F)", "ωB97M-V": 13.09, "PBE0-D3(BJ)": 13.05, "r²SCAN-D4": 13.1, "B2GP-PLYP-D3(BJ)": 13.05, "CCSD(T)": 13.11}, {"member": "e⁻ + SnCl2Br2 → SnClBr2⁺ + Cl + 2 e⁻ (X = Br)", "ωB97M-V": 11.89, "PBE0-D3(BJ)": 11.82, "r²SCAN-D4": 11.88, "B2GP-PLYP-D3(BJ)": 11.8, "CCSD(T)": 11.88}, {"member": "e⁻ + SnCl2I2 → SnClI2⁺ + Cl + 2 e⁻ (X = I)", "ωB97M-V": 11.44, "PBE0-D3(BJ)": 11.35, "r²SCAN-D4": 11.39, "B2GP-PLYP-D3(BJ)": 11.29, "CCSD(T)": 11.37}, {"member": "e⁻ + SnCl2(NH2)2 → SnCl(NH2)2⁺ + Cl + 2 e⁻ (X = NH2, amido)", "ωB97M-V": 11.07, "PBE0-D3(BJ)": 11.02, "r²SCAN-D4": 11.12, "B2GP-PLYP-D3(BJ)": 11.01, "CCSD(T)": 11.1}, {"member": "e⁻ + SnCl2(NMe2)2 → SnCl(NMe2)2⁺ + Cl + 2 e⁻ (X = NMe2, dimethylamido)", "note": "In ωB97M-V the form found of SnCl(NMe2)2⁺ lies 0.56 eV above SnCl(NMe2) and NMe2⁺ (rearranged), so it's at best metastable, and a loose complex of those would be lower. The methods disagree on the spin of SnCl(NMe2)2⁺: the triplet is lower in PBE0-D3(BJ) and r²SCAN-D4, by up to 0.31 eV. The relaxed SnCl(NMe2)2⁺ is taken as the singlet in every method.", "ωB97M-V": 10.67, "PBE0-D3(BJ)": 10.58, "r²SCAN-D4": 10.62, "B2GP-PLYP-D3(BJ)": 10.54}, {"member": "e⁻ + SnCl2(OH)2 → SnCl(OH)2⁺ + Cl + 2 e⁻ (X = OH, hydroxo)", "ωB97M-V": 11.95, "PBE0-D3(BJ)": 11.89, "r²SCAN-D4": 11.95, "B2GP-PLYP-D3(BJ)": 11.88, "CCSD(T)": 11.96}], "agreement": {"margin": 0.05, "all methods": {"on_each_member's_sign": {"agree": 8, "disagree": 0}, "on_each_pair's_order": {"agree": 28, "disagree": 0}}, "PBE0-D3(BJ) against ωB97M-V": {"on_each_member's_sign": {"agree": 8, "disagree": 0}, "on_each_pair's_order": {"agree": 28, "disagree": 0}, "mean_difference": -0.065, "mean_absolute_difference_as_percent_of_the_mean_size": 0.6, "mean_absolute_difference_in_changes_between_members_as_percent_of_their_mean_size": 3.7}, "r²SCAN-D4 against ωB97M-V": {"on_each_member's_sign": {"agree": 8, "disagree": 0}, "on_each_pair's_order": {"agree": 28, "disagree": 0}, "mean_difference": -0.0025, "mean_absolute_difference_as_percent_of_the_mean_size": 0.3, "mean_absolute_difference_in_changes_between_members_as_percent_of_their_mean_size": 5.9}, "B2GP-PLYP-D3(BJ) against ωB97M-V": {"on_each_member's_sign": {"agree": 8, "disagree": 0}, "on_each_pair's_order": {"agree": 28, "disagree": 0}, "mean_difference": -0.0837, "mean_absolute_difference_as_percent_of_the_mean_size": 0.7, "mean_absolute_difference_in_changes_between_members_as_percent_of_their_mean_size": 5.0}, "CCSD(T) against ωB97M-V": {"on_each_member's_sign": {"agree": 7, "disagree": 0}, "on_each_pair's_order": {"agree": 21, "disagree": 0}, "mean_difference": 0.00286, "mean_absolute_difference_as_percent_of_the_mean_size": 0.2, "mean_absolute_difference_in_changes_between_members_as_percent_of_their_mean_size": 4.1}}}, {"quantity": "the threshold at 0 K of dissociative attachment, with the electron on what remains, in eV", "methods_and_checks": ["A threshold is the least energy that an electron has to bring for the parts at rest, with no barrier or resonance calculated, and a negative one means that the step gives out energy. Single points in PySCF, in a triple-zeta basis with diffuse functions (quadruple zeta for CCSD(T)), on ωB97X-D3(BJ) structures, with a shared spin–orbit shift and, unless the value is vertical, zero-point energy. A member may never have been made. Each ion has the lowest form that any start reached. Other isomers weren't searched for, and may lie lower. Thresholds of attachment aren't checked against measurements."], "members": [{"member": "e⁻ + SnH2Cl2 → SnH2Cl⁻ + Cl (X = H)", "ωB97M-V": 1.35, "PBE0-D3(BJ)": 1.36, "r²SCAN-D4": 1.36, "B2GP-PLYP-D3(BJ)": 1.32, "CCSD(T)": 1.32}, {"member": "e⁻ + SnEt2Cl2 → SnEt2Cl⁻ + Cl (X = Et)", "ωB97M-V": 1.78, "PBE0-D3(BJ)": 1.84, "r²SCAN-D4": 1.81, "B2GP-PLYP-D3(BJ)": 1.75, "CCSD(T)": 1.73}, {"member": "e⁻ + SnF2Cl2 → SnF2Cl⁻ + Cl (X = F)", "ωB97M-V": -0.56, "PBE0-D3(BJ)": -0.52, "r²SCAN-D4": -0.49, "B2GP-PLYP-D3(BJ)": -0.66, "CCSD(T)": -0.54}, {"member": "e⁻ + SnCl2Br2 → SnClBr2⁻ + Cl (X = Br)", "ωB97M-V": -0.53, "PBE0-D3(BJ)": -0.51, "r²SCAN-D4": -0.51, "B2GP-PLYP-D3(BJ)": -0.63, "CCSD(T)": -0.56}, {"member": "e⁻ + SnCl2I2 → SnClI2⁻ + Cl (X = I)", "ωB97M-V": -0.5, "PBE0-D3(BJ)": -0.49, "r²SCAN-D4": -0.49, "B2GP-PLYP-D3(BJ)": -0.58, "CCSD(T)": -0.51}, {"member": "e⁻ + SnCl2(NH2)2 → SnCl(NH2)2⁻ + Cl (X = NH2, amido)", "ωB97M-V": 1.02, "PBE0-D3(BJ)": 1.07, "r²SCAN-D4": 1.05, "B2GP-PLYP-D3(BJ)": 0.95, "CCSD(T)": 1.0}, {"member": "e⁻ + SnCl2(NMe2)2 → SnCl(NMe2)2⁻ + Cl (X = NMe2, dimethylamido)", "ωB97M-V": 0.94, "PBE0-D3(BJ)": 0.99, "r²SCAN-D4": 0.95, "B2GP-PLYP-D3(BJ)": 0.92}, {"member": "e⁻ + SnCl2(OH)2 → SnCl(OH)2⁻ + Cl (X = OH, hydroxo)", "ωB97M-V": 0.21, "PBE0-D3(BJ)": 0.27, "r²SCAN-D4": 0.28, "B2GP-PLYP-D3(BJ)": 0.13, "CCSD(T)": 0.21}], "agreement": {"margin": 0.05, "all methods": {"on_each_member's_sign": {"agree": 8, "disagree": 0}, "on_each_pair's_order": {"agree": 24, "disagree": 0, "too_close_to_tell": 4}}, "PBE0-D3(BJ) against ωB97M-V": {"on_each_member's_sign": {"agree": 8, "disagree": 0}, "on_each_pair's_order": {"agree": 25, "disagree": 0, "too_close_to_tell": 3}, "mean_difference": 0.0375, "mean_absolute_difference_as_percent_of_the_mean_size": 4.4, "mean_absolute_difference_in_changes_between_members_as_percent_of_their_mean_size": 2.3}, "r²SCAN-D4 against ωB97M-V": {"on_each_member's_sign": {"agree": 8, "disagree": 0}, "on_each_pair's_order": {"agree": 25, "disagree": 0, "too_close_to_tell": 3}, "mean_difference": 0.0313, "mean_absolute_difference_as_percent_of_the_mean_size": 3.6, "mean_absolute_difference_in_changes_between_members_as_percent_of_their_mean_size": 2.5}, "B2GP-PLYP-D3(BJ) against ωB97M-V": {"on_each_member's_sign": {"agree": 8, "disagree": 0}, "on_each_pair's_order": {"agree": 25, "disagree": 0, "too_close_to_tell": 3}, "mean_difference": -0.0637, "mean_absolute_difference_as_percent_of_the_mean_size": 7.4, "mean_absolute_difference_in_changes_between_members_as_percent_of_their_mean_size": 3.4}, "CCSD(T) against ωB97M-V": {"on_each_member's_sign": {"agree": 7, "disagree": 0}, "on_each_pair's_order": {"agree": 18, "disagree": 0, "too_close_to_tell": 3}, "mean_difference": -0.0171, "mean_absolute_difference_as_percent_of_the_mean_size": 2.7, "mean_absolute_difference_in_changes_between_members_as_percent_of_their_mean_size": 2.4}}}]}